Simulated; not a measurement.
{"formula": "TiMo2B2", "space_group": "P4/mbm", "property": "optical response and colour of a metal", "method": {"name": "r²SCAN", "program": "dft", "known_error": "In our tests on 21 metals, its reflectance near 633 nm missed the measured one by 4 percentage points in the median, but by 19 to 28 in copper, TiN and AuAl₂, and in an earlier test by 38 in VN."}, "notes": ["The spectrum is that of independent particles, without local fields or spin–orbit coupling. The free electrons' damping isn't calculated, but taken as 0.1 eV. The transitions between bands are smeared by 0.1 eV, and their lifetimes, which would smooth peaks and dips, are left out.", "A reflectance is a flat surface's at normal incidence, and the colour is that of its mirror reflection in daylight. They and ε are means over polarisations. The film is free-standing and has that mean ε, and the sunlight is AM1.5G. The sphere is far smaller than the wavelength, and a value for a range is a mean over photon energy.", "The lowest plasmon is taken as the first energy at which ε₁ rises through zero with an ε₂ under 2, or under 5 if that zero is sharp. The strongest peak of energy loss can lie far higher. Over 8 eV ε₁ often grazes zero, so the plasmon can be many eV wide, and another zero could have counted. Its energy hasn't been tested against measurement."], "values": {"unscreened_plasma_energy_of_free_electrons_eV": 2.99, "least_unscreened_plasma_energy_over_polarisations_eV": 2.82, "polarisation_of_plasmon_and_onset": "along c", "lowest_plasmon_eV": 23.31, "interband_onset_eV": null, "reflectance_percent": {"450 nm": 51, "550 nm": 56, "633 nm": 57, "650 nm": 57}, "permittivity_at_633_nm": {"ε1": 6.3, "ε2": 30}, "interband_ε2": {"0.5 eV": 52, "0.75 eV": 58, "1 eV": 48, "1.25 eV": 33, "1.5 eV": 29, "2 eV": 30, "3 eV": 19, "5 eV": 14}, "colour_CIELAB": {"L*": 79, "a*": 0, "b*": 4, "C*": 4}, "sunlight_absorbed_by_an_opaque_piece_percent": 42, "daylight_through_a_10_nm_film_percent": 17, "width_of_hyperbolic_range_eV": 0.0, "absorption_of_a_small_sphere_in_water_um2_per_um3": {"400 to 700 nm": 10, "700 to 1350 nm": 3.7}, "mean_interband_ε2_from_800_to_2500_nm": 44}, "structure": {"cell": {"a": 5.97, "c": 3.154}, "sites": [["Ti", "2a", 0, 0, 0], ["Mo", "4h", 0.1763, 0.6763, 0.5], ["B", "4g", 0.39, 0.89, 0]], "relaxed_in": "r²SCAN", "starting_structure": "a calculated one, made by putting other elements into a structure from the Materials Project or the Crystallography Open Database and relaxing it with the learned potential PET-OMat"}, "ground_state": {"method": "r²SCAN", "program": "dft", "energy_above_hull_meV_per_atom": 5, "magnetic_order": "none"}, "notes_on_the_results": {"notes": ["The free electrons' plasma energy is 2.99 eV (2.8 across c and 3.3 along c). The plasmon is given for light polarised along c, where the crystal conducts best. That polarisation's ε₁ first rises through zero at 0.51 eV, but with an ε₂ of 94 that is too damped to count as a plasmon. The lowest zero that is sharp, or has little loss, is the plasmon at 23.31 eV.", "For light polarised along c, the ε₂ of the transitions between bands is already over 1 at 0.3 eV, the lowest energy that is looked at, so no onset is given. A clear window, in which it stays under 1 just above the plasmon, is looked for only where the plasmon lies under 5 eV.", "At 633 nm, by axis, ε is 7.0 + 36i across c and 4.7 + 20i along c. Depending on the polarisation, it reflects 60% across c and 50% along c, a contrast of 10 points.", "The absorption of a small sphere of it in water has no strong, clear peak between 0.5 and 5 eV, but rises to 37 μm² per μm³ by 5 eV. The sphere's plasmon needs ε₁ near −3.5 and a small ε₂.", "From 3.93 eV to 5.38 eV, ε₁ is negative for one polarisation and positive for another, and that is the widest of several such stretches. But to count as hyperbolic it has to be larger in size than ε₂ in both, and no such range is 0.05 eV wide. Within that stretch it comes nearest at 4.61 eV, where ε is −1.9 + 14i across c and 2.2 + 16i along c."]}, "run_times": {"this_property": ["r²SCAN single point with independent-particle optics (10 atoms, 504 k-points, 252-point k-mesh for the optics, 117 bands, k·p interpolation between the k-points): 63 s on 4 vCPUs (AMD EPYC)."]}}